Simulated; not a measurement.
{"formula": "Sc2PaIO8", "space_group": "Cmmm", "property": "refractive index and optical absorption", "method": {"name": "r²SCAN by independent particles, moved to HSE06's gap, without excitons, local fields, phonons or spin–orbit coupling", "program": "dft", "known_error": "In our tests on 54 crystals with direct gaps over 1.2 eV, it missed the refractive index measured below the gap by 3% on average, while Abbe numbers were about a quarter too high, and absorption near the edge was often only half the measured."}, "notes": ["If p, d or f levels of Pa and I form a band edge, spin–orbit coupling mixes them, which can brighten a weak or forbidden transition, though not one that parity forbids, and can shrink the spread between polarisations. r²SCAN misplaces the f levels of Pa, so the transitions from or to them are unreliable.", "The onsets share the error of HSE06's gap. In our three tests on gaps that end in an empty f level, HSE06 without spin–orbit coupling lay 0 to 1.1 eV above the measured optical gap.", "Coordinates of k are in the reciprocal axes of the conventional cell.", "The remaining notes are on the crystal's structure and ground state.", "Few compounds of Pa have been made, so a missing competing phase is likelier than usual.", "Where empty 5f levels set the gap, that in r²SCAN can be far narrower than a hybrid functional's, and we haven't tested it against measurement."], "caution": "Some of these results are doubtful; see the notes after them.", "values": {"refractive_index_at_long_wavelengths": 2.27, "electronic_permittivity": 5.15, "refractive_index_at_589_nm": 2.36, "refractive_index_at_589_nm_by_polarisation": {"along a": 2.43, "along b": 2.21, "along c": 2.45}, "birefringence_at_long_wavelengths": 0.224, "birefringence_at_589_nm": 0.241, "abbe_number": 18, "onset_of_direct_absorption_at_1_per_μm_eV": 3.96, "onset_above_band_gap_eV": 0.93, "onset_of_direct_absorption_at_10_per_μm_eV": 4.04, "direct_absorption_at_589_nm_per_μm": 0, "efficiency_of_an_ideal_solar_cell_0.5_μm_thick_by_direct_absorption_percent": 0.2}, "structure": {"cell": {"a": 6.81, "b": 6.942, "c": 6.735}, "sites": [["Sc", "4k", 0, 0, 0.2569], ["Pa", "2b", 0.5, 0, 0], ["I", "2c", 0.5, 0, 0.5], ["O", "4g", 0.1909, 0, 0], ["O", "4h", 0.1967, 0, 0.5], ["O", "8n", 0, 0.3046, 0.2602]], "relaxed_in": "r²SCAN", "starting_structure": "a calculated one from the Alexandria database"}, "ground_state": {"method": "r²SCAN", "program": "dft", "energy_above_hull_meV_per_atom": 127, "magnetic_order": "none"}, "notes_on_the_results": {"notes": ["Every transition is moved up by 1.05 eV, which makes the least direct gap 3.68 eV, as in HSE06. The band gap in HSE06 is 3.04 eV, and without phonons nothing is absorbed between the two.", "The transition across r²SCAN's least direct gap, at a point near k = (0.48, 0, 0.5), is weak: its Kane energy 2|p|²/m is 0.03 eV, as a mean over polarisations (0.00 along a, 0.00 along b and 0.08 along c). The first transition at that point whose mean Kane energy is 1 eV or more lies 0.49 eV higher.", "Some polarisation reaches 1 per μm at 3.78 eV, and at 4.12 eV all of them do, a spread of 0.34 eV. By axis, it is first reached at 3.98 eV along a, 3.78 eV along b and 4.12 eV along c. In between, the strongest absorption falls back to 1.2 per μm, at 3.92 eV.", "Up to 11 eV, the mean ε₂, smoothed by 0.1 eV, has peaks of 6.7 at 4.3 eV, 6.0 at 6.2 eV, 7.1 at 7.7 eV and 4.3 at 9.8 eV.", "Sunlight (AM1.5G) offers 1.7 mA/cm² above the band gap of 3.04 eV, of which a film 500 nm thick on a mirror, with no reflection at its front, absorbs 0.1 by direct transitions. With only the radiative loss of a perfect absorber with that gap, a film's efficiency would be 0.2%. With so indirect a gap a real film also absorbs with a phonon's help, as silicon does, and could be far more efficient.", "Spin–orbit coupling, which is left out, narrows the least direct gap by 0.42 eV, and may move the onsets by as much. A solar cell's efficiency could be far from this one."]}, "run_times": {"this_property": ["HSE06 single point with band energies (12 atoms, 64 k-points, bands at 4 k-points): 64 s on 16 vCPUs (Intel Xeon).", "r²SCAN single point with independent-particle optics (12 atoms, 96 k-points, 48-point k-mesh for the optics, 108 bands, k·p interpolation between the k-points): 49 s on 4 vCPUs (Intel Xeon).", "r²SCAN single point with independent-particle optics (12 atoms, 96 k-points, 1 k-point for the optics, 42 empty bands): 18 s on 4 vCPUs (Intel Xeon).", "Together these used 22 vCPU-minutes."]}}